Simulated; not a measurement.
{"series": "Loss of OtBu from Ti(OtBu)Z3 as a radical, in the gas", "what_changes": "the ligand Z, which stays", "about": "These values are gathered from the members' own records, and the series may have further members that aren't given here. A pair of members is compared in the methods that have both. The methods disagree on it if two put it in opposite orders, each by more than any stated margin, and it's otherwise too close to tell if one is within that margin. Signs are counted likewise. A percentage is null where the mean size is within the margin. Agreement between methods doesn't show that they're right.", "quantities": [{"quantity": "the reaction's enthalpy at 298 K, in kJ/mol", "methods_and_checks": ["Single points, in Gaussian bases, on PBE0-D3(BJ) structures, with shared vibrational and spin–orbit terms. CCSD(T) is in a triple-zeta basis, with MP2's correction to quadruple zeta. A member may never have been made. The check that follows covers only the members that are marked as within it. On 30 measured transition metals' bond enthalpies (nearly all to F, Cl or methyl, and none of them to Zr or Hf), ωB97M-V is off by a mean of 18 kJ/mol (4.8%), and passes the marks that were set beforehand."], "members": [{"member": "TiCl3(OtBu) (Z = Cl)", "note": "ωB97M-V's reaction energy is 42 kJ/mol below CCSD(T)'s 440 (both electronic), so the main value is unsure.", "ωB97M-V": 386.7, "PBE0-D3(BJ)": 392.9, "r²SCAN-D4": 419.0, "ωB97M(2)": 422.9, "CCSD(T)": 428.7}, {"member": "Ti(NMe2)3(OtBu) (Z = NMe2, dimethylamido)", "note": "ωB97M-V's reaction energy is 37 kJ/mol below CCSD(T)'s 483 (both electronic), so the main value is unsure.", "ωB97M-V": 435.1, "PBE0-D3(BJ)": 430.6, "r²SCAN-D4": 445.1, "ωB97M(2)": 461.8, "CCSD(T)": 472.4}, {"member": "Ti(OMe)3(OtBu) (Z = OMe, methoxo)", "note": "ωB97M-V's reaction energy is 29 kJ/mol below CCSD(T)'s 424 (both electronic), so the main value is unsure.", "ωB97M-V": 385.4, "PBE0-D3(BJ)": 384.8, "r²SCAN-D4": 405.7, "ωB97M(2)": 405.9, "CCSD(T)": 414.1}, {"member": "Ti(OtBu)4 (Z = OtBu, tert-butoxo)", "ωB97M-V": 399.0, "PBE0-D3(BJ)": 396.1, "r²SCAN-D4": 414.1, "ωB97M(2)": 417.2}], "agreement": {"margin": 4.0, "all methods": {"on_each_member's_sign": {"agree": 4, "disagree": 0}, "on_each_pair's_order": {"agree": 4, "disagree": 1, "too_close_to_tell": 1}}, "PBE0-D3(BJ) against ωB97M-V": {"on_each_member's_sign": {"agree": 4, "disagree": 0}, "on_each_pair's_order": {"agree": 4, "disagree": 0, "too_close_to_tell": 2}, "mean_difference": -0.45, "mean_absolute_difference_as_percent_of_the_mean_size": 0.9, "mean_absolute_difference_in_changes_between_members_as_percent_of_their_mean_size": 21.3}, "r²SCAN-D4 against ωB97M-V": {"on_each_member's_sign": {"agree": 4, "disagree": 0}, "on_each_pair's_order": {"agree": 4, "disagree": 1, "too_close_to_tell": 1}, "mean_difference": 19.4, "mean_absolute_difference_as_percent_of_the_mean_size": 4.8, "mean_absolute_difference_in_changes_between_members_as_percent_of_their_mean_size": 44.7}, "ωB97M(2) against ωB97M-V": {"on_each_member's_sign": {"agree": 4, "disagree": 0}, "on_each_pair's_order": {"agree": 4, "disagree": 1, "too_close_to_tell": 1}, "mean_difference": 25.4, "mean_absolute_difference_as_percent_of_the_mean_size": 6.3, "mean_absolute_difference_in_changes_between_members_as_percent_of_their_mean_size": 37.3}, "CCSD(T) against ωB97M-V": {"on_each_member's_sign": {"agree": 3, "disagree": 0}, "on_each_pair's_order": {"agree": 2, "disagree": 0, "too_close_to_tell": 1}, "mean_difference": 36.0, "mean_absolute_difference_as_percent_of_the_mean_size": 8.9, "mean_absolute_difference_in_changes_between_members_as_percent_of_their_mean_size": 26.8}}}, {"quantity": "the length of the bond that breaks, in Å", "methods_and_checks": ["Relaxed in PBE0-D3(BJ), in the DFT code. On 33 measured gas-phase bond lengths, PBE0-D3(BJ) is off by a mean of 0.009 Å (0.5%), and passes the marks that were set beforehand."], "members": [{"member": "TiCl3(OtBu) (Z = Cl)", "PBE0-D3(BJ)": 1.71}, {"member": "Ti(NMe2)3(OtBu) (Z = NMe2, dimethylamido)", "PBE0-D3(BJ)": 1.802}, {"member": "Ti(OMe)3(OtBu) (Z = OMe, methoxo)", "PBE0-D3(BJ)": 1.79}, {"member": "Ti(OtBu)4 (Z = OtBu, tert-butoxo)", "PBE0-D3(BJ)": 1.801}]}]}